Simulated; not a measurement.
{"formula": "RbLu(SO4)2", "space_group": "P2/c", "property": "Bader charges", "method": {"name": "r²SCAN, with Bader's analysis of the density", "program": "our DFT code", "known_error": "In our tests on over 100 crystals, our DFT code's and VASP's mean charges of an element differed by 0.01 e in the median, and by about 0.3 e at most, in perchlorates, where our DFT code's match a calculation with all the electrons."}, "notes": ["A Bader charge is not an oxidation state: in a salt it's usually smaller, and in an alloy it also counts how the atoms share the space.", "Our own script averages the atoms' charges, and gives any maximum of the density on a bond between two like atoms of a non-metal or metalloid to those atoms.", "The remaining notes are on the crystal's structure and ground state.", "The gap in r²SCAN is typically 20 to 30% too narrow, by our tests."], "structure": {"cell": {"a": 8.791, "b": 5.081, "c": 7.591, "beta": 95.73}, "sites": [["Rb", "2e", 0, 0.1866, 0.25], ["Lu", "2f", 0.5, 0.1025, 0.25], ["S", "4g", 0.286, 0.3228, 0.8424], ["O", "4g", 0.1441, 0.3166, 0.9234], ["O", "4g", 0.2812, 0.1515, 0.6832], ["O", "4g", 0.3257, 0.4044, 0.2971], ["O", "4g", 0.4191, 0.2077, 0.9597]], "relaxed_in": "r²SCAN", "starting_structure": "a calculated one from the Materials Project"}, "values": {"mean_charges_e": {"Rb": 0.92, "Lu": 2.33, "S": 4.08, "O": -1.43}, "mean_basin_volumes_Å3": {"Rb": 26.1, "Lu": 11.4, "S": 3.5, "O": 15.5}}, "ground_state": {"method": "r²SCAN", "program": "our DFT code", "energy_above_hull_meV_per_atom": 0, "magnetic_order": "none"}, "run_times": {"this_property": ["Our DFT code, r²SCAN single point with Bader charges (24 atoms, 120 k-points): 16 s on 16 vCPUs (AMD EPYC)."]}}